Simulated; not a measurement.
{"formula": "Sc2Pt4GaSn", "space_group": "Amm2", "property": "electric field gradients and quadrupole couplings", "method": {"name": "r²SCAN", "program": "dft", "known_error": "These runs use's own PAW data, which differ from the ground state's."}, "notes": ["The gradients are for atoms at rest. Vzz is the tensor's principal value of largest size. A coupling is the size of eQVzz/h, for the isotope's tabulated quadrupole moment Q (Stone, IAEA, INDC(NDS)-0833, 2021). A site's number counts its element's sites in the structure's order.", "Spin–orbit coupling is left out, which can move the gradients at and beside Pt and Sn. In our tests it moved some heavy elements' by next to nothing, and Bi's in Bi₂Se₃ by over half."], "caution": "Some of these results are doubtful; see the notes after them.", "values": {"sites": {"Sc1": {"Vzz_1e21_V_per_m2": 2.91, "asymmetry": 0.09, "isotope": "45Sc", "quadrupole_coupling_size_MHz": 15.5, "highest_NQR_line_MHz": 3.31}, "Sc2": {"Vzz_1e21_V_per_m2": 2.39, "asymmetry": 0.12, "isotope": "45Sc", "quadrupole_coupling_size_MHz": 12.7, "highest_NQR_line_MHz": 2.73}, "Pt1": {"Vzz_1e21_V_per_m2": -27.5, "asymmetry": 0.82, "Vzz_axis": "at 49° to its shortest bond (to Ga)"}, "Pt2": {"Vzz_1e21_V_per_m2": 19.4, "asymmetry": 0.86, "Vzz_axis": "along b"}, "Ga": {"Vzz_1e21_V_per_m2": 3.71, "asymmetry": 0.75, "isotope": "69Ga", "quadrupole_coupling_size_MHz": 15.3, "highest_NQR_line_MHz": 8.37}, "Sn": {"Vzz_1e21_V_per_m2": 15.4, "asymmetry": 0.21}}}, "structure": {"cell": {"a": 7.248, "b": 3.47, "c": 11.199}, "sites": [["Sc", "2a", 0, 0, 0], ["Sc", "2b", 0.5, 0, 0.0569], ["Pt", "4c", 0.1939, 0, 0.6533], ["Pt", "4c", 0.2911, 0, 0.4111], ["Ga", "2a", 0, 0, 0.2752], ["Sn", "2b", 0.5, 0, 0.7835]], "relaxed_in": "r²SCAN", "starting_structure": "a calculated one from the Open Quantum Materials Database"}, "ground_state": {"method": "r²SCAN", "program": "dft", "energy_above_hull_meV_per_atom": 47, "magnetic_order": "none"}, "notes_on_the_results": {"notes": ["By Löwdin's projections in the DFT code, Pt1's d orbitals hold 9.04 electrons, and dxy + dx²−y² − (dxz + dyz)/2 − dz² is +0.08, with z along the axis of Vzz; Pt2's d orbitals hold 9.05 electrons, and dxy + dx²−y² − (dxz + dyz)/2 − dz² is −0.05, with z along the axis of Vzz. These counts move charge from anions to cations, so they compare only between sites with like neighbours, and to about 0.03 electron. A positive imbalance makes Vzz more positive, but uneven p orbitals, which aren't counted, often outweigh it.", "The gradient at Pt1 and Pt2 is what is left of large parts that cancel.", "At Sc1, Sc2, Ga and Sn, a coarser mesh of k-points may change the gradient by up to a quarter, or by 0.04 × 10²¹ V/m² where it is small.", "We haven't compared a gradient at Pt1 and Pt2 with measurement, so the known error doesn't cover it.", "Where the asymmetry is near 1, Vzz's sign and axis say little."]}, "run_times": {"this_property": ["r²SCAN single point with electric field gradients (8 atoms, 3,024 k-points): 1.8 min on 4 vCPUs (Intel Xeon).", "r²SCAN single point with electric field gradients on a coarser k-mesh as a check (8 atoms, 1,296 k-points): 2.6 min on 4 vCPUs (Intel Xeon).", "r²SCAN single point (8 atoms, 750 k-points): 55 s on 4 vCPUs (AMD EPYC).", "Together these used 21 vCPU-minutes."]}}